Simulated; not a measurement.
{"formula": "LiAg2In", "space_group": "Fm-3m", "property": "Seebeck coefficient against doping and temperature", "of": {"carriers": "electrons"}, "method": {"name": "Boltzmann equation at a constant relaxation time, on HSE06's bands with spin–orbit coupling", "program": "The DFT code and BoltzTraP2 26.3.1", "known_error": "In our tests on five undoped semimetals at 300 K, it had the wrong sign in two, and missed the measured coefficients by 8 to 79 μV/K, while it gave another, Fe₂VAl, a false gap of about 1 eV. In later tests with the DFT code on ScAs and WSi₂, whose bands overlap by over 1 eV, it had the right signs, and missed their small coefficients by up to 7 μV/K. Our only test on a doped crystal whose bands overlap by over 0.1 eV in r²SCAN was Cu₃SbSe₄, which is really a semiconductor, and there it missed measured coefficients by up to 370 μV/K. Our tests had bands that were fitted to HSE06's levels at fewer k-points."}, "notes": ["Each mass is that of one parabolic band with as many electrons and the same conductivity or Seebeck coefficient. Those are of the electrons alone, and count the undoped crystal's own among them. The Seebeck mass is null where no such band was found.", "While one sign of carrier conducts, the coefficient depends on how the relaxation time changes with energy, and not on its length. The second set of values has scattering in proportion to the density of states, which in doped crystals missed measurements by more, nearly always falling short, and sometimes had the wrong sign. Among undoped semimetals it had the measured sign in CoSi, NbP, NbAs, TaAs and ScAs, but on r²SCAN's bands not in Fe₂VAl.", "Doping only moves the Fermi level in the static crystal's bands, which is crude at 10²¹ per cm³. Phonon drag and polarons are left out, and whether the crystal can be so doped or so heated isn't calculated."], "caution": "Some of these results are doubtful; see the notes after them.", "values": {"net_doping_per_cm3": [1e+18, 1e+19, 1e+20, 1e+21], "seebeck_coefficient_microvolt_per_K": {"300 K": [0, 0, 0, 0], "600 K": [1, 1, 1, 1], "900 K": [1, 1, 1, 1]}, "seebeck_coefficient_with_scattering_by_density_of_states_microvolt_per_K": {"300 K": [-1, -1, -1, -1], "600 K": [-2, -2, -2, -2], "900 K": [-3, -3, -3, -3]}, "conductivity_over_relaxation_time_1e18_per_ohm_m_s": {"300 K": [1500, 1500, 1500, 1500], "600 K": [1500, 1500, 1500, 1500], "900 K": [1500, 1500, 1500, 1500]}, "undoped_seebeck_coefficient_microvolt_per_K": {"300 K": 0, "600 K": 1, "900 K": 1}, "undoped_seebeck_coefficient_with_scattering_by_density_of_states_microvolt_per_K": {"300 K": -1, "600 K": -2, "900 K": -3}, "undoped_conductivity_over_relaxation_time_1e18_per_ohm_m_s": {"300 K": 1500, "600 K": 1500, "900 K": 1500}, "undoped_carriers_of_each_sign_per_cm3": {"300 K": 1.1e+22, "600 K": 1.1e+22, "900 K": 1.1e+22}, "fermi_level_above_the_conduction_band_bottom_eV": {"300 K": [2.1, 2.1, 2.11, 2.17], "600 K": [2.1, 2.1, 2.11, 2.17], "900 K": [2.1, 2.1, 2.11, 2.18]}, "conductivity_mass_in_electron_masses": {"300 K": [0.58, 0.58, 0.58, 0.59], "600 K": [0.58, 0.58, 0.58, 0.59], "900 K": [0.58, 0.58, 0.58, 0.59]}, "seebeck_mass_in_electron_masses": {"300 K": [null, null, null, null], "600 K": [null, null, null, null], "900 K": [0.32, 0.32, 0.32, 0.3]}, "overlap_of_these_bands_eV": 6.17}, "structure": {"cell": {"a": 6.571}, "sites": [["Li", "4a", 0, 0, 0], ["Ag", "8c", 0.25, 0.25, 0.25], ["In", "4b", 0.5, 0.5, 0.5]], "relaxed_in": "r²SCAN", "starting_structure": "a measured one from the Crystallography Open Database"}, "ground_state": {"method": "r²SCAN", "program": "dft", "energy_above_hull_meV_per_atom": 0, "magnetic_order": "none"}, "notes_on_the_results": {"notes": ["Those differ slightly, which adds to the error of any difference between the runs, and can by itself fail a check.", "HSE06's levels were calculated at every k-point. A rough fit to them, from r²SCAN's bands, served only to choose the first of those k-points.", "The bands have an overlap of 6.17 eV, against an overlap of 5.75 eV in r²SCAN with spin–orbit coupling. A narrow gap or an overlap can change much with the method, and these results with it.", "Within 0.3 eV of their bottom, the conduction bands have minima at W (6 valleys). Valleys with a barrier of under 15 meV between them count as one. Where two bands cross, the interpolation can make the crossing look like a valley.", "The sums count the calculated bands' states within 1.2 eV of the band edges, with BoltzTraP2's limit on the Fermi function's argument (fd._FD_XMAX) set to 60. For the second set, our script finds the mean squared velocity at each energy in bins of 0.005 meV, on up to eight randomly shifted k-meshes.", "BoltzTraP2 interpolated the bands from 642 k-points that symmetry leaves distinct, and misses further points in and around the overlap by about 9 meV. As a check, the sums were repeated with those further points in the interpolation, and on a coarser mesh of the interpolated bands, each time with other random shifts. That changes the given tables of Seebeck coefficients and conductivities by 1% or less, with a coefficient's size taken as at least 86 μV/K and at most 500.", "If the real crystal has a gap, even HSE06 may leave it too narrow or closed, since the structure was relaxed without one, which can move the bonds that set it.", "The undoped crystal's own electrons and holes change the coefficient by 10 μV/K or more up to 10²¹ per cm³ at 300 K, up to 10²¹ at 600 K and up to 10²¹ at 900 K, and the second set's often at heavier doping and lower temperature too. Those values, of which some even have their sign reversed, hang on the overlap, and on giving electrons and holes the same relaxation time.", "The undoped values hang on the overlap, and the coefficient above all on the assumption that electrons and holes have the same relaxation time. At 600 and 900 K the two sets disagree even in its sign, so the bands alone don't settle it.", "No doping that was calculated gives the coefficient the carriers' own sign, so they have no power factor."]}, "run_times": {"this_property": ["r²SCAN+SOC single point with band energies, 4 runs (4 atoms, 9×9×9 k-mesh): from 9 s (bands at 29 k-points) to 27 s (bands at 43 k-points) on 4 vCPUs, summing to 64 s.", "r²SCAN+SOC single point with band energies, 5 runs (4 atoms, 9×9×9 k-mesh): from 7 s to 11 s (both of those: bands at 128 k-points) on 16 vCPUs (AMD EPYC), summing to 48 s.", "Gaussian-process model of a hybrid's correction to the bands, 4 runs: 2 s each on 4 vCPUs (Intel Xeon), summing to 8 s.", "HSE06+SOC single point with band energies, 3 runs (4 atoms, 5×5×5 k-mesh, light settings): from 16 s (bands at 7 k-points) to 35 s (bands at 22 k-points) on 16 vCPUs (AMD EPYC), summing to 75 s.", "HSE06+SOC single point with band energies, 6 runs (4 atoms, 5×5×5 k-mesh, light settings): from 5.8 min (bands at 35 k-points) to 41 min (bands at 168 k-points) on 16 vCPUs (Intel Xeon), summing to 2.7 h.", "BoltzTraP2, band interpolation and Boltzmann transport, 3 runs (4 atoms, 7 bands): from 53 s to 85 s (both of those: 642 irreducible k-points) on 4 vCPUs (AMD EPYC), summing to 3.2 min.", "BoltzTraP2, band interpolation and search for valleys (4 atoms, 7 bands, 642 irreducible k-points): 33 s on 4 vCPUs (AMD EPYC).", "Together these used 44 vCPU-hours."]}}